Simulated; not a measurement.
{"formula": "Ca3Ga3NbSi2O14", "space_group": "P321", "property": "lattice thermal conductivity", "of": {"temperature_K": 300}, "method": {"name": "the phonons' Boltzmann equation with three-phonon, four-phonon and isotope scattering, and wave-like tunnelling between branches, on forces from r²SCAN", "program": "The DFT code, phono3py 4.13 and FourPhonon 1.3, with our own scripts for the force constants", "known_error": "In our tests near 300 K, some in PBEsol, crystals that were too anharmonic for this method or had imaginary modes came out at 0.3 to 4 times the measured value."}, "notes": ["The crystal is taken as perfectly ordered, and any mixing of its elements on one kind of site, as in a solid solution, would usually lower the conductivity, and greatly if their masses differ widely.", "An element's sites are numbered in the order in which the structure lists them.", "Wavevectors q are in the reciprocal axes of the conventional cell.", "The remaining notes are on the crystal's structure and ground state.", "In a wide-gap oxide of Ti, V, Nb, Ta, Mo or W, the gap in r²SCAN is typically 0 to 15% below the measured edge of absorption, by our tests."], "caution": "Some of these results are doubtful; see the notes after them.", "values": {"conductivity_W_per_m_K": null}, "structure": {"cell": {"a": 8.097, "c": 4.98}, "sites": [["Ca", "3e", 0.4236, 0, 0], ["Ga", "3f", 0.7455, 0, 0.5], ["Nb", "1a", 0, 0, 0], ["Si", "2d", "1/3", "2/3", 0.4488], ["O", "2d", "1/3", "2/3", 0.7695], ["O", "6g", 0.0833, 0.225, 0.763], ["O", "6g", 0.1553, 0.6792, 0.3097]], "relaxed_in": "r²SCAN", "starting_structure": "a calculated one from the Materials Project"}, "ground_state": {"method": "r²SCAN", "program": "dft", "energy_above_hull_meV_per_atom": 10, "magnetic_order": "none"}, "notes_on_the_results": {"notes": ["The conductivity isn't settled, since the calculation gives its phonons a mean width of 13.0% of their frequencies, which is too wide for the method, whose limit is 8%. That width may be the method's error, since the crystal has stiff bonds, with phonons up to 1037 cm⁻¹, and where such bonds swing, as in a molecular ion, this method can overstate four-phonon scattering. Without four-phonon scattering, whose calculated rates are unsure once they are so high, the mean width would be 7.6%. The fitted force constants give no imaginary phonon.", "The solution itself came to 1.08 W/(m K), as a mean over directions. That and the figures below may be far off, and count as no values. In our tests, crystals that were too anharmonic mostly came out at 0.4 to 0.9 times their measured conductivities, but CuI at 4 times. The force constants were fitted to the forces in 62 randomly displaced supercells, with Born charges found by perturbation theory with r²SCAN.", "By direction, the solution came to 1.00 W/(m K) in the plane of a and b, and 1.23 along c.", "The heat capacity is 2.42 MJ/(m³ K). In displacements as large as classical thermal motion's, the cubic forces are 15% of the harmonic ones. The strongest bonds set that figure, which says little of a loosely held atom. Over all the modes, most of which carry little heat, the phonons' widths are on average 13.0% of their frequencies, and would be 7.6% without four-phonon scattering. Four-phonon collisions make 22% of the scattering of those that carry the heat.", "Half of the heat is carried by phonons below 207 cm⁻¹, and nine tenths below 581, in a spectrum that reaches 1037 and whose widest gap runs from 797 to 871. Half is carried by free paths of over 0.58 nm, in modes that hold 10% of the heat capacity. Half is carried by phonons that are faster than 1.5 km/s, and half by those that live longer than 0.42 ps. These medians follow whichever modes still carry the heat, so more scattering can raise them.", "By frequency, in steps of 100 cm⁻¹ from zero, the shares of the heat are 27, 21, 21, 12, 4, 7 and 5%, with 3% above 700. By branch, counted from the lowest at each wavevector, the first 6 carry 4, 8, 5, 6, 3 and 2%, and the other 63 together 72%.", "These are the 8 modes with the largest shares of the heat on this mesh of 225 wavevectors, each with its number of equivalent wavevectors, its frequency, speed and lifetime, and their joint share: branch 4 at q = (1/5, 0, 0), ×6, 60 cm⁻¹, 4.8 km/s, 0.69 ps, 4.2%; branch 2 at q = (1/5, 0, 0), ×6, 28 cm⁻¹, 2.8 km/s, 1.6 ps, 3.3%; branch 2 at q = (1/5, 0, 1/9), ×6, 41 cm⁻¹, 3.2 km/s, 0.81 ps, 1.7%; branch 1 at q = (0, 1/5, 1/9), ×6, 35 cm⁻¹, 2.6 km/s, 0.78 ps, 1.1%; branch 3 at q = (0, 0, 1/9), ×2, 52 cm⁻¹, 6.0 km/s, 0.35 ps, 0.9%; branch 9 at q = (0, 1/5, 2/9), ×6, 121 cm⁻¹, 2.3 km/s, 0.84 ps, 0.7%; branch 5 at q = (1/5, 0, 1/9), ×6, 81 cm⁻¹, 3.5 km/s, 0.24 ps, 0.7%; branch 8 at q = (1/5, 1/5, 1/9), ×12, 109 cm⁻¹, 2.6 km/s, 0.27 ps, 0.6%. The modes nearest Γ also stand for the longer waves that the mesh misses, so their shares, and those of the lowest frequencies, depend on the mesh. The four-phonon rates are sampled at random, so the lifetime and share of a mode that is scattered mostly that way can be far off.", "It would be 14% higher without four-phonon scattering, the same with one isotope of each element, and the same by relaxation times, which treat every collision as resisting the flow. Tunnelling between modes gives 73% of it, or 0.79 W/(m K), which is left out of the shares of the heat above. In grains of 100 nm, whose walls scatter every phonon, it is 1.08 W/(m K), or 100% as much. That includes 0.79 W/(m K) of tunnelling, which was calculated again with the walls' scattering added to the modes' widths. Of the heat in those grains, tunnelling aside, half is carried below 210 cm⁻¹ and nine tenths below 582, and the lowest three branches carry 16%. With tunnelling, the conductivity within such a grain is 1.00 W/(m K) along a, 1.00 along b and 1.23 along c. Tunnelling isn't calculated again for the mean values without four-phonon scattering and with one isotope of each element, but is held at 0.79 W/(m K).", "By the fitted force constants, the lowest optical mode at Γ is 47 cm⁻¹, with 76% of its kinetic energy on O (71% on O3) and 18% on Ca; and the lowest mode of the waves that double the cell, at M, is 36 cm⁻¹, with 50% of its kinetic energy on Ca, 24% on O (13% on O2) and 17% on Ga. Under 40 cm⁻¹ the fit can be off by tens of cm⁻¹, and can hide a weak instability. A mode can be low because its atoms are heavy, so these shares needn't show which atom is held most loosely.", "At 300 K its phonons are strongly damped. Heat then also shifts their frequencies, which is left out, and can change the value by a third or more. The widths and the four-phonon share may be too high, and the conductivity too low, since the crystal has stiff bonds, with phonons up to 1037 cm⁻¹, and where such bonds swing, as in a molecular ion, this method can overstate four-phonon scattering.", "A separate calculation of its harmonic spectrum, by frozen waves, found no imaginary mode at its own wavevectors."]}, "run_times": {"this_property": ["Drawing of randomly displaced supercells: 2 s on 4 vCPUs (AMD EPYC).", "r²SCAN single point, 56 runs: from 6 s (115 atoms, 2 k-points) to 25 s (115 atoms, 2×2×2 k-mesh) on 16 vCPUs (AMD EPYC), summing to 12 min.", "r²SCAN single point, 10 runs: from 15 s to 19 s (both of those: 69 atoms, 4 k-points) on 4 vCPUs (AMD EPYC), summing to 2.9 min.", "r²SCAN DFPT permittivity and Born charges with their ground state (23 atoms, 36 k-points, further k-points of its own for the field's response): 20 s on 16 vCPUs (AMD EPYC).", "phono3py and FourPhonon, phonon Boltzmann transport with three-phonon scattering and randomly sampled four-phonon processes, after a fit of force constants to given forces (23 atoms, 225 three-phonon q-points): 3.1 min on 16 vCPUs (AMD EPYC).", "Together these used 4.3 vCPU-hours."]}}